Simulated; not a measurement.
{"formula": "Rb2YbMgAs2", "space_group": "P-4m2", "property": "electric field gradients and quadrupole couplings", "method": {"name": "r²SCAN+rVV10", "program": "dft", "known_error": "In our tests on 74 crystals, 83 quadrupole couplings of various elements lay typically 10% from the measured ones, and within 25% four times in five, though small ones can be far off."}, "notes": ["The gradients are for atoms at rest. Vzz is the tensor's principal value of largest size. A coupling is the size of eQVzz/h, for the isotope's tabulated quadrupole moment Q (Stone, IAEA, INDC(NDS)-0833, 2021).", "Spin–orbit coupling is left out, which can move the gradients at and beside Yb. In our tests it moved some heavy elements' by next to nothing, and Bi's in Bi₂Se₃ by over half.", "The remaining notes are on the crystal's structure and ground state.", "r²SCAN binds trivalent Yb too weakly, by about 0.6 eV for each Yb atom beyond its usual error, and divalent YbCl₂ by 0.4, in our tests against measurement.", "r²SCAN puts ytterbium's filled 4f states too high, so the real gap may be much wider than r²SCAN's.", "The ground state's two gaps alone don't show whether spin–orbit coupling has inverted the bands.", "With spin–orbit coupling a gap in r²SCAN+rVV10 is usually too narrow, unless the bands are inverted, so it needn't be nearer the real one than the gap without."], "values": {"sites": {"Rb": {"Vzz_1e21_V_per_m2": 0.76, "asymmetry": 0.24, "isotope": "87Rb", "quadrupole_coupling_size_MHz": 2.46, "highest_NQR_line_MHz": 1.24}, "Yb": {"Vzz_1e21_V_per_m2": null}, "Mg": {"Vzz_1e21_V_per_m2": 1.02, "asymmetry": 0.0, "isotope": "25Mg", "quadrupole_coupling_size_MHz": 4.92, "highest_NQR_line_MHz": 1.48}, "As": {"Vzz_1e21_V_per_m2": -11.6, "asymmetry": 0.65, "Vzz_axis": "at right angles to c", "isotope": "75As", "quadrupole_coupling_size_MHz": 87.3, "highest_NQR_line_MHz": 46.6}}}, "structure": {"cell": {"a": 4.793, "c": 8.044}, "sites": [["Rb", "2g", 0, 0.5, 0.3657], ["Yb", "1a", 0, 0, 0], ["Mg", "1b", 0.5, 0.5, 0], ["As", "2g", 0, 0.5, 0.814]], "relaxed_in": "r²SCAN+rVV10", "starting_structure": "a calculated one from the Open Quantum Materials Database"}, "ground_state": {"method": "r²SCAN+rVV10", "program": "dft", "energy_above_hull_meV_per_atom": 5, "magnetic_order": "none"}, "notes_on_the_results": {"notes": ["In 10²¹ V/m², Vzz comes out as +7.43 (asymmetry 0.00) at Yb. That isn't given as a value, since the f shell may be partly filled, and this calculation can't be relied on for which of its orbitals are filled.", "By Löwdin's projections, As's p orbital along the axis of Vzz holds 1.55 electrons, and the two across it 1.46 each on average. These counts move charge from anions to cations, so they compare only between sites with like neighbours, and to about 0.03 electron. In our tests an imbalance of under 0.2 electron followed the gradient poorly."]}, "run_times": {"this_property": ["r²SCAN+rVV10 single point with electric field gradients (6 atoms, 192 k-points): 12 s on 4 vCPUs (AMD EPYC).", "r²SCAN+rVV10 single point (6 atoms, 192 k-points): 20 s on 4 vCPUs (AMD EPYC).", "Together these used 2.1 vCPU-minutes."]}}